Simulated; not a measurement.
{"formula": "Na3Ce5Cl18", "space_group": "P-6", "property": "magnetic ground state among collinear orders", "method": {"name": "r²SCAN+U (U = 1 eV on Ce)", "program": "dft", "known_error": "On oxides and halides of Ce and uranium we have tested it on only two measured magnets, which are too few to give its error."}, "notes": ["The moments are spins alone, and a site's is that within a sphere whose radius is about 0.4 of its atom's shortest bond.", "A label such as Ce1 counts that element's sites, in the structure's order.", "In our tests on UO₂, CeO₂ and CeF₃, the gap in r²SCAN+U was about 1 to 3 eV too narrow (against the measured gaps in Chen and Kaltsoyannis, J. Phys. Chem. C 126, 11426, 2022; Lukens et al., Chemical Science, 2023; and Itoh et al., Journal of Luminescence, 2009)."], "caution": "Some of these results are doubtful; see the notes after them.", "values": {"magnetic_order": "ferrimagnetic", "kind_of_order_is_decided_in_this_method": false, "net_moment_μB_per_formula_unit": 3.0, "magnetisation_T": 0.054, "site_moments_μB": {"Ce1": -0.99, "Ce2": 0.99, "Ce3": 0.99}, "list_of_orders": [{"order": "spins opposed in none of the Ce3–Ce3 pairs at 4.08 Å, all of the Ce2–Ce2 pairs at 4.37 Å, all of the Ce1–Ce3 pairs at 4.40 Å, half of the Ce1–Ce2 pairs at 4.91 Å and half of the Ce2–Ce3 pairs at 4.92 Å", "energy_meV_per_magnetic_atom": -0.1}, {"order": "spins opposed in none of the Ce3–Ce3 pairs at 4.08 Å, none of the Ce2–Ce2 pairs at 4.37 Å, all of the Ce1–Ce3 pairs at 4.40 Å, none of the Ce1–Ce2 pairs at 4.91 Å and all of the Ce2–Ce3 pairs at 4.92 Å", "energy_meV_per_magnetic_atom": 0.0}, {"order": "spins opposed in all of the Ce3–Ce3 pairs at 4.08 Å, none of the Ce2–Ce2 pairs at 4.37 Å, all of the Ce1–Ce3 pairs at 4.40 Å, none of the Ce1–Ce2 pairs at 4.91 Å and all of the Ce2–Ce3 pairs at 4.92 Å", "energy_meV_per_magnetic_atom": 0.0}, {"order": "the ground state's order (spins opposed in none of the Ce3–Ce3 pairs at 4.08 Å, none of the Ce2–Ce2 pairs at 4.37 Å, all of the Ce1–Ce3 pairs at 4.40 Å, all of the Ce1–Ce2 pairs at 4.91 Å and none of the Ce2–Ce3 pairs at 4.92 Å)", "energy_meV_per_magnetic_atom": 0}]}, "structure": {"cell": {"a": 7.614, "c": 12.89}, "sites": [["Na", "1a", 0, 0, 0], ["Na", "2h", "1/3", "2/3", 0.2367], ["Ce", "1f", "2/3", "1/3", 0.5], ["Ce", "2g", 0, 0, 0.3304], ["Ce", "2i", "2/3", "1/3", 0.1584], ["Cl", "3j", 0.4272, 0.0578, 0], ["Cl", "3k", 0.0257, 0.7527, 0.5], ["Cl", "6l", 0.0286, 0.7476, 0.1744], ["Cl", "6l", 0.4209, 0.0545, 0.3358]], "relaxed_in": "r²SCAN+U (U = 1 eV on Ce)", "starting_structure": "a calculated one from the Materials Project"}, "ground_state": {"method": "r²SCAN+U", "program": "dft", "energy_above_hull_meV_per_atom": 8}, "notes_on_the_results": {"notes": ["By their coarse meshes of k-points, the list's energies can be several meV off.", "The lowest orders that were compared lie within 1 meV per magnetic atom of each other, so in this method the crystal would order only below about 10 K, if at all, unless other pairs of spins couple more strongly.", "The crystal's relaxation moved far from the starting structure.", "The magnetic order is undecided, since the lowest states are too close to rank with confidence. One of them has a net moment of 1.0 μB per formula unit, and the values are for another. Spins are parallel out to 4.37 Å, and opposed in all of the Ce1–Ce3 pairs at 4.40 Å and in all of the Ce1–Ce2 pairs at 4.91 Å.", "No state is clearly lower than this one, of those found from 24 collinear starts. The list's distances and energies, per Ce, are from rougher runs with fewer k-points, on the structure relaxed from parallel spins. With the two compared states relaxed and with the full k-points, the lowest of them lies 0.1 meV per Ce below this state, which is too little to count. Some spins of a parallel start turned over by themselves, so there is no relaxed parallel state to compare with. The list leaves out further states, from 0.0 up.", "The electrons with a U may settle in several states, and this is the lowest that a search found in this cell. The orbitals with a U have less symmetry than the starting structure, and the atoms were free to follow. The moment on Ce is the spin alone, without the orbital moment, which opposes the spin and is usually larger. A run that starts from free atoms' orbitals, with high parallel spins, ends instead in a metal. That lies 24 meV per atom above the lowest state that a search of the orbitals finds, with both on a starting guess that a learned potential had relaxed and DFT hadn't."]}}